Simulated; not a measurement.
{"material": "amorphous SiO₂/largely crystalline HfO₂ with an oxide layer of 75% Rb and 25% U", "family": "dipole layers between amorphous silica and largely crystalline hafnia", "design": {"dopant": "Rb", "codopant": "U", "share": 25}, "added_cations_1e14_per_cm2": {"Rb": 5.44, "U": 1.81}, "method": "Learned potentials made this structure. NEP89 quenched the two films, and PET-MAD relaxed them, and then, with every mass set to 25 u, melted the middle of the stack at 5000 K, held it at 3200 K for 4.5 ps, cooled it to 1400 K in 9 ps and then to 100 K, and relaxed it. r²SCAN at 500 eV (PAW, Γ point, dipole correction) then relaxed it for up to 12 steps, towards 0.12 eV/Å. Atoms tagged 0 stayed where the potentials put them, and those tagged 2 moved as one body. The undoped stacks' and crystalline oxides' values were calculated beforehand in the DFT code, with the same PAW files. A threshold shift is the vacuum step of a blank, which is the same stack with a layer of HfO₂, less this stack's.", "check_against_measurements": "This method missed its check: for six elements, differences between mean shifts were 0.32 V off, where 0.25 was allowed and predicting no change gives 0.44. That supports a large change's direction, and not its size. The other quantities are unchecked. No measured shift was compared for Rb. No measured shift was compared for U.", "limits": "There is no silicon channel, gate metal or fixed charge, and the layer was put at the interface by hand. The potentials have no explicit long-range electrostatics. PET-MAD's energies favour large dipoles more than r²SCAN's do, so it probably exaggerates differences between layers. The slab's free faces can set its gap. The melt's height is fixed by an assumed volume for each oxide, which the added thickness mostly repeats.", "note": "This is one small glass. Its step scatters from glass to glass by 0.6 to 1.2 V, depending on the layer, so only the mean of many is a prediction. A state's shares are as the DFT code divides it among the atoms, and another division would give other shares.", "zero_of_the_shifts": "The blank only adds HfO₂ to HfO₂, which should shift nothing, yet its vacuum step lies 0.26 ± 0.05 V from that of the stack with no layer, for an unknown cause. So the zero of these shifts is unsure by about that much, and those from the blank were mostly more negative than the measured ones.", "threshold_shift_of_all_cells_V": {"mean": -1.321, "standard_error": 0.109, "cells": 113, "mean_from_the_stack_with_no_layer": -1.048}, "r2SCAN": {"vacuum_step_hafnia_less_silica_eV": -0.877, "slab_gap_eV": 1.768, "highest_filled_state_shares": {"O": 0.94, "Si": 0.05, "Hf": 0.0, "Rb": 0.01, "U": 0.0}, "lowest_empty_state_shares": {"O": 0.1, "Si": 0.0, "Hf": 0.0, "Rb": 0.0, "U": 0.9}, "threshold_shift_V": -0.715, "largest_force_left_eV_per_angstrom": 0.304, "dopants": {"Rb": {"effective_coordination_number": 5.88, "oxygen_bond_angstrom": 2.885, "share_of_its_oxygens_on_Si": 0.68, "share_of_its_oxygens_on_Hf": 0.29}, "U": {"effective_coordination_number": 3.25, "oxygen_bond_angstrom": 1.906, "share_of_its_oxygens_on_Si": 0.0, "share_of_its_oxygens_on_Hf": 0.57}}, "Si_O_Si_bridges": 44, "oxygens_on_one_Si": 8, "O_O_bonds": 0}, "structure_from_the_learned_potentials": {"cell_angstrom": [10.5, 10.5, 30.0], "elements": "O O O Si O Si O Si O O O Si Si O Si O Si O O Si O O O Si Si O O O Si Si O Si O Si O Si O Si O Si O O Si O Si O O O O Si O O O O O O O O O O Si O Si O Si O O O O O Si O O O O O Hf O Hf Hf Hf Hf O O O O Hf O O Hf O O Hf O O Hf O O Hf O O O Hf O O O O Hf O Hf Hf O O O Hf O Hf O Hf O Hf O O Hf O O O O O O O O O O Hf Hf O Hf O Hf O O Hf O O O O O Rb Rb U O O O O Rb Rb U Rb O Rb", "tags": "00010110010111000001011011011100011010101001101101001010110000110101000111112111221121212222221222112111212122122211121211122221211211212212211211111111111111111", "positions_angstrom": [[5.747, 2.725, 7.796], [1.735, 3.892, 5.827], [0.318, 4.396, 7.974], [6.097, 3.265, 9.325], [6.294, 5.914, 7.656], [6.608, 6.188, 11.798], [1.178, 3.914, 10.498], [0.259, 4.372, 6.346], [9.318, 0.576, 5.566], [8.02, 5.534, 12.374], [5.131, 6.697, 5.56], [9.76, 8.747, 11.263], [0.542, 5.004, 9.458], [0.344, 2.121, 12.304], [8.843, 1.992, 6.226], [10.344, 5.91, 5.943], [7.461, 5.685, 8.758], [9.013, 8.357, 6.206], [1.593, 8.544, 7.93], [6.824, 8.969, 11.01], [6.5, 4.325, 5.605], [5.722, 8.971, 9.833], [9.896, 10.068, 12.215], [5.953, 2.95, 6.207], [1.649, 7.949, 9.405], [6.582, 7.836, 12.145], [3.918, 0.04, 8.792], [9.72, 5.536, 10.272], [9.503, 5.819, 11.865], [4.299, 8.959, 9.108], [9.634, 3.344, 5.736], [9.035, 6.769, 6.408], [1.346, 0.962, 8.598], [1.006, 3.616, 12.148], [5.725, 1.948, 12.956], [6.416, 5.857, 6.027], [0.511, 8.673, 10.268], [2.049, 9.017, 6.447], [6.515, 1.954, 10.29], [10.226, 0.905, 8.629], [6.95, 6.363, 10.166], [4.352, 7.884, 7.899], [3.193, 3.701, 6.555], [1.516, 6.332, 9.416], [0.583, 9.048, 16.196], [0.735, 9.336, 5.59], [3.088, 8.383, 10.073], [5.447, 5.552, 12.618], [9.304, 1.963, 7.795], [6.722, 1.487, 11.837], [8.743, 6.346, 7.98], [9.842, 10.011, 7.902], [10.463, 4.794, 12.671], [4.4, 3.028, 5.642], [8.357, 8.852, 10.463], [3.531, 5.275, 7.036], [4.924, 4.066, 9.965], [2.349, 3.677, 12.925], [7.236, 1.981, 5.891], [2.794, 10.474, 6.555], [9.833, 9.723, 6.302], [7.792, 6.409, 5.452], [9.703, 1.137, 11.742], [8.309, 1.737, 12.283], [3.943, 6.858, 6.663], [9.757, 1.058, 10.143], [7.516, 4.09, 9.075], [0.579, 7.464, 15.76], [2.828, 7.73, 5.849], [3.059, 2.506, 7.678], [2.815, 0.906, 7.907], [6.643, 10.328, 11.849], [3.932, 8.454, 18.924], [1.698, 9.528, 17.272], [8.101, 10.339, 19.584], [7.907, 7.368, 18.427], [0.5, 5.606, 24.117], [5.648, 5.559, 20.741], [9.231, 3.658, 18.974], [0.681, 1.355, 20.494], [2.251, 8.27, 23.013], [7.499, 5.606, 24.117], [8.072, 6.651, 15.74], [0.225, 4.745, 19.89], [7.5, 6.858, 22.534], [0.213, 7.326, 18.657], [9.249, 8.269, 23.016], [5.757, 2.874, 20.922], [7.498, 4.134, 22.73], [5.746, 3.019, 23.02], [0.498, 9.385, 22.73], [9.248, 4.458, 24.545], [7.501, 0.354, 24.123], [7.497, 1.608, 22.542], [2.543, 5.708, 19.738], [0.499, 0.353, 24.124], [5.754, 9.707, 24.545], [2.249, 4.456, 24.547], [2.078, 3.854, 18.972], [2.153, 2.852, 20.845], [7.502, 9.387, 22.726], [5.84, 8.078, 20.889], [7.333, 6.794, 20.465], [4.084, 3.357, 19.059], [5.744, 1.65, 24.496], [5.797, 8.235, 16.197], [2.247, 6.898, 24.485], [0.744, 6.58, 20.408], [5.749, 6.901, 24.487], [3.998, 5.606, 24.116], [5.916, 4.203, 19.278], [3.996, 4.133, 22.727], [9.247, 9.705, 24.548], [9.251, 1.648, 24.496], [2.404, 9.602, 19.181], [9.233, 7.771, 20.806], [7.221, 1.367, 20.41], [2.246, 1.646, 24.498], [9.668, 6.664, 16.969], [5.746, 4.46, 24.542], [3.956, 1.614, 20.338], [9.624, 4.743, 17.314], [5.488, 0.451, 20.132], [2.247, 3.016, 23.022], [0.499, 6.858, 22.532], [3.999, 6.859, 22.532], [2.252, 9.704, 24.543], [7.917, 4.997, 19.767], [9.252, 6.899, 24.489], [0.341, 10.051, 19.632], [2.218, 8.009, 20.84], [0.499, 1.606, 22.54], [2.125, 3.481, 17.009], [7.38, 2.659, 18.836], [9.247, 3.018, 23.021], [4.13, 7.013, 20.245], [3.996, 1.607, 22.54], [5.752, 8.27, 23.013], [6.567, 4.717, 17.104], [4.001, 0.353, 24.123], [4.004, 9.386, 22.729], [9.266, 2.395, 20.817], [9.281, 8.972, 19.013], [0.499, 4.133, 22.73], [2.779, 1.057, 18.623], [2.445, 0.264, 20.913], [0.452, 2.439, 18.801], [0.716, 10.198, 15.094], [4.462, 3.69, 14.532], [3.051, 6.177, 12.027], [1.566, 1.509, 16.43], [9.84, 7.398, 12.18], [10.293, 1.919, 16.338], [5.078, 6.13, 18.469], [9.583, 9.045, 16.975], [4.581, 10.03, 14.047], [8.274, 9.244, 14.445], [6.296, 6.598, 16.847], [8.452, 3.638, 14.72], [3.239, 1.229, 15.746], [3.558, 2.097, 11.018]]}, "structure_after_r2SCAN": {"cell_angstrom": [10.5, 10.5, 30.0], "elements": "O O O Si O Si O Si O O O Si Si O Si O Si O O Si O O O Si Si O O O Si Si O Si O Si O Si O Si O Si O O Si O Si O O O O Si O O O O O O O O O O Si O Si O Si O O O O O Si O O O O O Hf O Hf Hf Hf Hf O O O O Hf O O Hf O O Hf O O Hf O O Hf O O O Hf O O O O Hf O Hf Hf O O O Hf O Hf O Hf O Hf O O Hf O O O O O O O O O O Hf Hf O Hf O Hf O O Hf O O O O O Rb Rb U O O O O Rb Rb U Rb O Rb", "tags": "00010110010111000001011011011100011010101001101101001010110000110101000111112111221121212222221222112111212122122211121211122221211211212212211211111111111111111", "positions_angstrom": [[5.747, 2.725, 7.796], [1.735, 3.892, 5.827], [0.318, 4.396, 7.974], [6.138, 3.206, 9.32], [6.294, 5.914, 7.656], [6.765, 6.322, 11.828], [1.309, 3.967, 10.488], [0.259, 4.372, 6.346], [9.318, 0.576, 5.566], [8.119, 5.501, 12.262], [5.131, 6.697, 5.56], [9.773, 8.805, 11.245], [0.592, 5.01, 9.44], [0.363, 2.173, 12.164], [8.843, 1.992, 6.226], [10.344, 5.91, 5.943], [7.461, 5.685, 8.758], [9.013, 8.357, 6.206], [1.593, 8.544, 7.93], [6.89, 9.078, 10.977], [6.5, 4.325, 5.605], [5.748, 8.975, 9.825], [9.87, 10.084, 12.245], [5.953, 2.95, 6.207], [1.654, 7.997, 9.425], [6.809, 7.943, 12.11], [3.918, 0.04, 8.792], [9.744, 5.462, 10.219], [9.604, 5.838, 11.795], [4.32, 8.964, 9.11], [9.634, 3.344, 5.736], [9.035, 6.769, 6.408], [1.346, 0.962, 8.598], [1.069, 3.633, 12.117], [5.875, 2.187, 12.858], [6.416, 5.857, 6.027], [0.545, 8.782, 10.259], [2.049, 9.017, 6.447], [6.636, 1.896, 10.192], [10.226, 0.905, 8.629], [6.922, 6.362, 10.158], [4.352, 7.884, 7.899], [3.193, 3.701, 6.555], [1.499, 6.38, 9.39], [1.096, 9.454, 15.125], [0.735, 9.336, 5.59], [3.115, 8.383, 10.078], [5.633, 5.858, 12.819], [9.304, 1.963, 7.795], [6.79, 1.549, 11.776], [8.743, 6.346, 7.98], [9.842, 10.011, 7.902], [10.609, 4.874, 12.629], [4.4, 3.028, 5.642], [8.402, 8.973, 10.383], [3.531, 5.275, 7.036], [4.94, 3.913, 10.023], [2.346, 3.476, 13.016], [7.236, 1.981, 5.891], [2.794, 10.474, 6.555], [9.833, 9.723, 6.302], [7.792, 6.409, 5.452], [9.744, 1.126, 11.722], [8.364, 1.748, 12.246], [3.943, 6.858, 6.663], [9.756, 1.026, 10.129], [7.516, 4.09, 9.075], [1.146, 7.871, 14.704], [2.828, 7.73, 5.849], [3.059, 2.506, 7.678], [2.815, 0.906, 7.907], [6.585, 10.412, 11.812], [4.486, 8.89, 17.83], [2.214, 9.864, 16.223], [8.607, 10.804, 18.237], [8.436, 7.744, 17.34], [1.069, 5.992, 23.029], [6.183, 5.978, 19.622], [9.804, 4.061, 17.94], [1.271, 1.749, 19.408], [2.82, 8.656, 21.924], [8.068, 5.992, 23.029], [8.555, 7.047, 14.715], [0.791, 5.146, 18.86], [8.069, 7.245, 21.446], [0.728, 7.71, 17.575], [9.818, 8.656, 21.927], [6.349, 3.259, 19.824], [8.066, 4.521, 21.642], [6.315, 3.405, 21.931], [1.067, 9.771, 21.642], [9.817, 4.844, 23.456], [8.07, 0.74, 23.035], [8.066, 1.994, 21.454], [3.093, 6.133, 18.631], [1.068, 0.739, 23.036], [6.323, 10.093, 23.457], [2.818, 4.842, 23.459], [2.637, 4.261, 17.929], [2.736, 3.254, 19.776], [8.071, 9.773, 21.638], [6.406, 8.476, 19.796], [7.895, 7.184, 19.385], [4.654, 3.748, 17.952], [6.313, 2.037, 23.408], [6.272, 8.664, 15.305], [2.816, 7.285, 23.397], [1.305, 6.991, 19.319], [6.318, 7.288, 23.399], [4.567, 5.992, 23.027], [6.474, 4.599, 18.206], [4.565, 4.519, 21.639], [9.816, 10.091, 23.46], [9.82, 2.035, 23.408], [2.938, 10.009, 18.107], [9.779, 8.209, 19.726], [7.796, 1.753, 19.297], [2.815, 2.032, 23.41], [10.198, 7.063, 15.885], [6.315, 4.847, 23.453], [4.522, 1.993, 19.266], [10.145, 5.164, 16.292], [6.062, 0.846, 19.019], [2.816, 3.402, 21.934], [1.068, 7.244, 21.444], [4.568, 7.245, 21.444], [2.82, 10.09, 23.455], [8.468, 5.369, 18.752], [9.82, 7.286, 23.401], [0.862, 10.449, 18.58], [2.779, 8.412, 19.748], [1.068, 1.992, 21.452], [2.59, 3.937, 15.978], [7.95, 3.044, 17.712], [9.816, 3.404, 21.933], [4.681, 7.448, 19.141], [4.565, 1.993, 21.452], [6.321, 8.656, 21.925], [7.13, 5.091, 16.12], [4.57, 0.74, 23.035], [4.573, 9.772, 21.641], [9.817, 2.763, 19.729], [9.823, 9.378, 17.939], [1.068, 4.519, 21.642], [3.299, 1.464, 17.616], [3.004, 0.647, 19.872], [1.007, 2.85, 17.736], [1.372, 10.6, 14.031], [4.873, 3.954, 14.523], [3.56, 5.689, 11.294], [1.992, 2.017, 15.224], [9.886, 7.406, 12.043], [10.683, 2.3, 15.263], [5.591, 6.55, 17.348], [10.111, 9.467, 15.892], [4.167, 9.516, 13.749], [7.839, 10.945, 15.104], [6.804, 6.961, 15.738], [8.548, 3.707, 14.317], [3.682, 1.558, 14.783], [3.618, 1.82, 11.21]]}, "run_times": ["melt and quench of 2 cells with the learned potential PET-MAD, 64 runs (161 atoms): 2,244 to 7,553 s each on 4 vCPUs (AMD EPYC, Intel Xeon).", "r²SCAN relaxation, 122 runs (161 atoms): 326 to 2,683 s each on 16 vCPUs (AMD EPYC, Intel Xeon).", "HSE06 single point, 2 runs (161 atoms): 611 to 837 s each on 16 vCPUs (AMD EPYC)."]}